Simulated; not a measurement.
{"formula": "Sr2RuTaO6", "space_group": "Fm-3m", "property": "magnetic moments under pressure", "method": {"name": "r²SCAN, from cells of slightly less and more volume with the shape and atoms relaxed, at 0 K", "program": "dft", "known_error": "In our tests of r²SCAN on three strongly magnetic metals, the net moment's fall with pressure was within 12% of the measured one in two of them, but three times too small in YFe₂, and in 29 crystals whose d ln m/d ln V was 1 or more, another meta-GGA found no magnetic order in half, and typically differed by a factor of two in the rest."}, "notes": ["The values leave out spin–orbit coupling.", "The remaining notes are on the crystal's structure and ground state.", "Without a U, r²SCAN can turn an insulating oxide or halide with moments into a metal.", "The magnetic orders were compared without spin–orbit coupling, which is strong on Ru, and can change which is lowest.", "r²SCAN can give a metal moments that are too large, or that the real one lacks, and can choose the wrong order."], "caution": "The crystal's structure or ground state is in some doubt; see the notes after the results.", "structure": {"cell": {"a": 7.965}, "sites": [["Sr", "8c", 0.25, 0.25, 0.25], ["Ru", "4a", 0, 0, 0], ["Ta", "4b", 0.5, 0.5, 0.5], ["O", "24e", 0.2527, 0, 0]], "relaxed_in": "r²SCAN", "starting_structure": "a calculated one from the Alexandria database"}, "values": {"log_moment_slope_with_log_volume": 0.02, "hydrostatic_bulk_modulus_GPa": 191}, "ground_state": {"method": "r²SCAN", "program": "dft", "energy_above_hull_meV_per_atom": 20, "magnetic_order": "ferromagnetic"}, "notes_on_the_results": {"notes": ["With 2% less and more volume (steps of 0.02 in ln V), and the shape and atoms relaxed, in the same magnetic order, the pressure changes by +4.00 and −3.65 GPa, which is a bulk modulus of 191 GPa.", "The integral of the spin density's size, which is 0.12 μB per atom, changes by −0.05% when squeezed and by +0.04% when stretched, so d ln m/d ln V is 0.02. The net moment doesn't change.", "The remaining notes are on the crystal's structure and ground state.", "The Ru ions lie on a symmetry axis and, by a rough count from the net moment, may have their d level partly filled. Uniform strains that split it led to no clearly lower state, but no run started from a Jahn–Teller distortion that alternates from ion to ion. So r²SCAN could have missed a gap that needs such a distortion, or an order of the orbitals or charges."]}, "run_times": {"this_property": ["r²SCAN relaxation in a fixed cell, 3 runs (10 atoms, 9×9×9 k-mesh, spin-polarised): from 9 s (2 steps) to 12 s (3 steps) on 16 vCPUs, summing to 33 s."]}}